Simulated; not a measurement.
{"formula": "Rb2CuHgF6", "space_group": "I4/mmm", "property": "effective masses", "method": {"name": "r²SCAN without spin–orbit coupling or phonons, as the bare bands' conductivity masses, averaged over each edge's carriers at 300 K", "program": "The DFT code and BoltzTraP2 26.3.1", "known_error": "We have no test on magnets, whose masses depend strongly on the functional."}, "notes": ["A carrier's mass is the harmonic mean over directions.", "The distance to the next band is the least at one k-point, among the states within 0.1 eV of the edge.", "A density-of-states mass is that of one band with both spins which would hold as many carriers.", "The moments are held in their order, which a real crystal may have lost at 300 K. Another order, even of nearly the same energy, can halve or double a heavy mass.", "Coordinates of k are in the reciprocal axes of the conventional cell.", "The remaining notes are on the crystal's structure and ground state.", "r²SCAN can choose the wrong magnetic order, or give one to a crystal that really has none."], "caution": "Some of these results are doubtful; see the notes after them.", "values": {"electron_mass_mₑ": 1.7, "electron_masses_by_direction_mₑ": {"in the ab plane": 1.8, "along c": 1.5}, "electron_density_of_states_mass_mₑ": 1.6, "effective_density_of_conduction_states_at_300_K_per_cm3": 4.9e+19, "conduction_bottom_at": "zone-boundary point k = (0.5, 0.5, 0.5)", "distance_to_the_next_conduction_band_of_its_spin_eV": 2.17, "distance_to_the_conduction_bottom_of_the_other_spin_eV": 0.68, "hole_mass_mₑ": 2.7, "hole_masses_by_direction_mₑ": {"in the ab plane": 3.3, "along c": 2.0}, "hole_density_of_states_mass_mₑ": 2.0, "effective_density_of_valence_states_at_300_K_per_cm3": 7.2e+19, "valence_top_at": "Γ", "distance_to_the_next_valence_band_of_its_spin_eV": 1.05, "distance_to_the_valence_top_of_the_other_spin_eV": 0.43}, "structure": {"cell": {"a": 6.086, "c": 8.817}, "sites": [["Rb", "4d", 0, 0.5, 0.25], ["Cu", "2a", 0, 0, 0], ["Hg", "2b", 0, 0, 0.5], ["F", "4e", 0, 0, 0.2595], ["F", "8h", 0.2216, 0.2216, 0]], "relaxed_in": "r²SCAN", "starting_structure": "a calculated one from the Open Quantum Materials Database"}, "ground_state": {"method": "r²SCAN", "program": "dft", "energy_above_hull_meV_per_atom": 0, "magnetic_order": "ferromagnetic", "kind_of_order_is_decided_in_this_method": false}, "notes_on_the_results": {"notes": ["HSE06 puts the conduction bottom at Γ, so the electrons' masses may differ from these.", "The gap of these bands, 1.07 eV, is well under HSE06's, 3.61, but HSE06 can overstate the gaps of such compounds, so either may be the nearer.", "The remaining notes are on the crystal's structure and ground state.", "The crystal's relaxation began in space group Fm-3m with 10 atoms in the primitive cell, and didn't keep that symmetry.", "The gap depends on the magnetic order: on the k-points of the final runs in r²SCAN, an order with opposed spins at +0.8 meV per Cu has a gap about 0.3 eV wider than the given order's.", "Without a U, the gap in r²SCAN of a compound with moments on an open d shell can be several times too narrow."]}, "run_times": {"this_property": ["r²SCAN single point with band energies (10 atoms, 6×6×6 k-mesh, bands at 40 k-points, spin-polarised): 31 s on 4 vCPUs (Intel Xeon).", "r²SCAN single point with band energies, 4 runs (10 atoms, 6×6×6 k-mesh, spin-polarised): from 11 s (bands at 320 k-points) to 19 s (bands at 90 k-points) on 16 vCPUs, summing to 60 s.", "BoltzTraP2, band interpolation and Boltzmann transport (10 atoms, 3 bands, 287 irreducible k-points): 4 s on 4 vCPUs (AMD EPYC).", "Together these used 18 vCPU-minutes."]}}